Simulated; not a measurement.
{"material": "rutile TiO₂ with 2 La for Ti and 1 O vacancy in 8 formula units, in the lowest arrangement found, as a (001) film at −2% biaxial strain", "wanted": "its permittivity, soft modes and gap, as a capacitor's dielectric", "series": ["rutile TiO₂ with 2 M for Ti and 1 O vacancy in 8 formula units, in the lowest arrangement found, as a (001) film at −2% biaxial strain: M changes", "rutile TiO₂ with 2 La for Ti and 1 O vacancy in 8 formula units, in the lowest arrangement found, as a (hkl) film at −2% biaxial strain: the film's plane changes", "rutile TiO₂ with 2 La for Ti and 1 O vacancy in 8 formula units, in the lowest arrangement found, as a (001) film under biaxial strain: the strain changes"], "method": "Plane-wave PAW DFT in VASP 6.6.1 (a patched build, r10), at 0 K and without spin, in a neutral periodic cell, Ti₆La₂O₁₅. It has a cutoff of 600 eV, mostly the GW potentials, a correction for Pulay stress, and 16 k-points, moved a quarter of a step off Γ. The learned potential PET-MAD relaxed all 16 distinct arrangements of the added and missing atoms, and the film keeps the stress-free cell's. It then searched for distortions from 33 shaken starts, and PBEsol relaxed its lowest minimum. The arrangements had two searches, of which the second and longer favoured symmetric ones, and replaced the first only if PBEsol put it 3 meV per formula unit lower. Each functional relaxed the atoms and the lattice itself, and went on downhill wherever a vibration at Γ was unstable, alone or with a strain, whose stiffness was taken from the learned potential. So only distortions with this cell's period were tried. The film is a bulk cell with no surfaces, which can stretch and shear out of its plane. Its strain is counted from the stress-free cell's lattice in the same functional, with the shear that its dopants' order gives it, and is positive in tension. Force constants are by central differences: along all 66 directions in PBEsol, and along the soft and polar ones (17 in r²SCAN+rVV10 and 19 in the LDA) in the others, with PBEsol's between the rest. Optical permittivities and Born charges are by perturbation theory, which VASP doesn't have for meta-GGAs. So each permittivity that is labelled r²SCAN+rVV10 has that functional's structure and forces, but PBEsol's optical part and Born charges on that structure. For fields of 1 MV/cm, the atoms are relaxed at fixed strain under the field's forces on their zero-field Born charges, with the symmetry that the field leaves. Gaps are on a finer mesh through Γ. A hybrid's is for the r²SCAN+rVV10 structure, as PBEsol's gap there plus the hybrid's change from it on a coarse mesh. The dielectric-dependent hybrid is PBE0 with its share of exact exchange set to 1 over PBEsol's mean optical permittivity there.", "definitions": "Permittivities are relative and at fixed strain, for one domain with classical ions at 0 K, and have no part from moving walls, hopping defects or carriers. a, b and c are the conventional axes of the ideal rutile structure, as this cell deforms them. Where it shears them, values along a, b and c are along the three perpendicular directions that lie nearest to them. A mean is a third of the trace. A numerical range is for every force constant being 0.1 eV/Å² stiffer or softer, and a permittivity is given as over a value where a direction that carries a dipole is too flat to resolve. The permittivity between two fields is the change in electric displacement over the change in field, each applied to the relaxed cell. An axis's soft mode is the lowest transverse vibration that gives at least a tenth of the ions' permittivity along it, or else the one that gives most. Where several give about a tenth, a slight change in the forces can change which that is. Even with no strain, a film's plane can split equal vibrations, and so their share. A negative frequency is an imaginary one. A polar distortion is one that allows a polarisation which the ions on their ideal sites wouldn't, and may be only a dopant's off-centring. Shifts are from the nearest ideal sites, less the anions' mean shift. Their polarisation has no part from the electrons, and includes that of the atoms that move around a dopant or vacancy, which isn't ferroelectricity. Space groups hold within 0.012 Å, and coordinations are Hoppe's effective ones. A cell's framework is the bonds of the cations on Ti's sites, up to 1.3 times each one's mean length. The cell counts as its phase while it keeps most of the ideal framework's bonds, gains few others, and keeps roughly its shape, so it may be tilted, distorted, or rebuilt around a dopant.", "known_errors": ["Against measurements, where the first method is judged by marks that were set beforehand. In these checks alone, a cell with any polar distortion counts as having a 1/ε of 0, since none of the measured crystals is ferroelectric.", "1/ε of rutile, anatase, SnO₂ and GeO₂ at room temperature, in r²SCAN+rVV10, PBEsol and the LDA: 7 values are off by a mean 27%, 31% and 21%, or with signs −23%, −31% and −19% (mark 20%). That misses.", "1/ε of rutile, titanates and BaZrO₃ under 50 K, in r²SCAN+rVV10, PBEsol and the LDA: 6 values are off by a mean 32%, 49% and 31%, or with signs −27%, −49% and −2.7% (mark 20%). That misses.", "1/ε between undoped oxides or their axes, in r²SCAN+rVV10, PBEsol and the LDA: 20 changes are off by 23%, 24% and 26% of their mean size (mark 50%); the sign is right in 20, 20 and 20 of 20 (mark 80%). That passes. Scored again afterwards, with each polar cell's own permittivity: 20 changes are off by 24%, 26% and 26% of their mean size; the sign is right in 20, 19 and 20 of 20.", "1/ε with doping or alloying, in rutile, perovskites and MgO, where Al in rutile has only a sign, in r²SCAN+rVV10, PBEsol and the LDA: 7 changes are off by 132%, 122% and 136% of their mean size (mark 50%); the sign is right in 8, 5 and 7 of 10 (mark 80%). That misses. Scored again afterwards, with each polar cell's own permittivity: 7 changes are off by 62%, 72% and 63% of their mean size; the sign is right in 8, 6 and 7 of 10.", "Anatase's soft mode under strain, with no measurement on strained rutile, in r²SCAN+rVV10, PBEsol and the LDA: 3 changes are off by 113%, 121% and 62% of their mean size (mark 50%); the sign is right in 3, 3 and 3 of 3 (mark 100%). That misses.", "SrTiO₃'s permittivity between ±1 MV/cm at room temperature, from a fit that is probably extrapolated, and which of two directions in rutile a field lowers more, in r²SCAN+rVV10, PBEsol and the LDA: 1 value is off by 39%, 54% and 17%, or with signs 39%, 54% and 17% (mark 30%); the sign is right in 1, 1 and 1 of 1 (mark 100%). That misses.", "Undoped oxides' soft modes at room temperature, in r²SCAN+rVV10, PBEsol and the LDA: 11 values are off by a mean 17%, 27% and 15%, or with signs −14%, −27% and −9% (mark 15%). That misses.", "Lattice constants from rutile to RuO₂, IrO₂ and SnO₂, in r²SCAN+rVV10, PBEsol and the LDA: 6 changes are off by 10%, 17% and 16% of their mean size (mark 20%); the sign is right in 6, 6 and 6 of 6 (mark 100%). That passes.", "Undoped oxides' lattice constants at room temperature, in r²SCAN+rVV10, PBEsol and the LDA: 12 values are off by a mean 0.2%, 0.3% and 1.2%, or with signs −0.2%, −0.3% and −1.2% (mark 0.5%). That passes.", "Undoped oxides' optical permittivity, which for the first method is PBEsol's on its structure, in r²SCAN+rVV10, PBEsol and the LDA: 7 values are off by a mean 15%, 16% and 15%, or with signs 15%, 16% and 15% (mark 10%). That misses.", "Undoped oxides' gaps, mostly optical ones, in HSE06, the dielectric-dependent hybrid, r²SCAN+rVV10, PBEsol and the LDA: 18 values are off by a mean 8%, 6%, 29%, 42% and 40%, or with signs −2.6%, 3.0%, −29%, −42% and −40% (mark 10%); 11 changes are off by 38%, 20%, 38%, 48% and 43% of their mean size (mark 50%); the sign is right in 10, 11, 10, 9 and 10 of 11 (mark 80%). That passes.", "Undoped rutile TiO₂ is much too soft here. Its permittivity in r²SCAN+rVV10 is about 270 along a and 440 along c, against a measured 90 and 167 at room temperature, and 115 and 251 at 4 K (Samara and Peercy). So it probably turns polar too readily with strain or dopants. In PBEsol even the stress-free crystal distorts, by its vibration at (½, ½, ¼), which the real one doesn't.", "A ferroelectric cell's permittivity is that of one frozen domain. So a dopant or strain that makes it more polar can lower it here, and yet raise it at room temperature, by bringing the Curie point nearer. No such permittivity has a check against measurements.", "A finer k-mesh moved a soft mode's force constant by up to 0.1 eV/Å² in rutile, anatase and SrTiO₃, which is about 3% of a permittivity of 100, and 30% of one of 1,000. Equivalent axes can differ by as much. Four cases were repeated whole on finer meshes, which moved their gaps by under 1%.", "In the first 63 repeats in Quantum ESPRESSO, with other potentials, PBEsol's 1/ε differed by a median 3%. Soft crystals differed more: KTaO₃'s permittivity was about 330 here and 2,500 there, and BaO's 109 and 75.", "A doped cell is one arrangement, and not an average over them. So the arrangement, and the cell's shape, can decide the sign of a change, and of a trend with the share.", "The learned potential slightly favours polar forms. Of the first 135 cells that were searched again from another seed, two ended lower, by 1 and 4 meV per formula unit. "], "static_permittivity_normal_to_the_film": {"r²SCAN+rVV10": 25.8, "PBEsol": 27.4, "LDA": 24.0}, "static_permittivity_along_a_b_c": {"r²SCAN+rVV10": [20.8, 20.4, 26.0], "PBEsol": [21.3, 21.1, 27.7], "LDA": [20.2, 19.7, 24.2]}, "mean_static_permittivity": {"r²SCAN+rVV10": 22.4, "PBEsol": 23.4, "LDA": 21.4}, "principal_static_permittivities": {"r²SCAN+rVV10": [14.3, 26.3, 26.5], "PBEsol": [14.6, 27.3, 28.3], "LDA": [14.1, 24.6, 25.4]}, "optical_permittivity_along_a_b_c": {"PBEsol on the r²SCAN+rVV10 structure": [5.07, 4.98, 5.42], "PBEsol": [5.02, 4.97, 5.38], "LDA": [5.14, 5.04, 5.49]}, "normal to the film": {"static_permittivity's_numerical_range": {"r²SCAN+rVV10": [25.3, 26.3], "PBEsol": [26.8, 28.1], "LDA": [23.6, 24.5]}, "permittivity_between_fields_of_±1_MV_per_cm": {"r²SCAN+rVV10": 25.7, "PBEsol": 27.3, "LDA": 24.0}, "polarisation_gained_in_each_field_uC_per_cm2": {"r²SCAN+rVV10": [2.19, 2.19], "PBEsol": [2.32, 2.34], "LDA": [2.03, 2.04]}, "energy_stored_in_each_field_J_per_cm3": {"r²SCAN+rVV10": [1.09, 1.09], "PBEsol": [1.15, 1.17], "LDA": [1.01, 1.02]}}, "soft_mode_along_a_b_c_per_cm": {"r²SCAN+rVV10": [224, 111, 132], "PBEsol": [221, 209, 120], "LDA": [225, 172, 134]}, "its_share_of_the_ions'_permittivity": {"r²SCAN+rVV10": [0.21, 0.08, 0.11], "PBEsol": [0.18, 0.11, 0.11], "LDA": [0.2, 0.1, 0.1]}, "the_cell's_lowest_and_highest_optical_vibration_per_cm": {"PBEsol": [83, 837]}, "gap_eV": {"r²SCAN+rVV10": 3.15, "PBEsol": 2.7, "LDA": 2.71, "HSE06": 4.42, "dielectric-dependent hybrid": 4.62}, "dielectric-dependent_hybrid's_share_of_exact_exchange": 0.194, "space_group": {"r²SCAN+rVV10": "P1, with a polar distortion", "PBEsol": "P1, with a polar distortion", "LDA": "P1, with a polar distortion"}, "a_b_c_A": {"r²SCAN+rVV10": [4.963, 4.903, 3.179], "PBEsol": [5.022, 5.003, 3.117], "LDA": [4.941, 4.875, 3.127]}, "angles_deg": {"r²SCAN+rVV10": [85.2, 85.8, 78.1], "PBEsol": [85.4, 85.8, 76.5], "LDA": [85.2, 85.8, 77.7]}, "volume_per_formula_unit_A3": {"r²SCAN+rVV10": 37.64, "PBEsol": 37.89, "LDA": 36.6}, "mean_polar_shift_of_Ti_along_a_b_c_A": {"r²SCAN+rVV10": [0.006, 0.02, 0.063], "PBEsol": [0.014, 0.032, 0.054], "LDA": [0.007, 0.025, 0.058]}, "polarisation_of_the_ions'_shifts_by_formal_charges_uC_per_cm2": {"r²SCAN+rVV10": 10.1, "PBEsol": 8.9, "LDA": 9.9}, "as_a_film": {"normal_along_a_b_c": [-0.03, -0.04, 1.0], "mean_stress_in_the_plane_GPa": {"r²SCAN+rVV10": -3.6, "PBEsol": -2.8, "LDA": -3.4}, "energy_over_the_stress-free_cell_meV_per_formula_unit": {"r²SCAN+rVV10": 16.5, "PBEsol": 13.1, "LDA": 15.1}}, "what_explains_them_in_r²SCAN+rVV10": {"by_element": {"Ti": {"mean_bond_A": 1.884, "shortest_bond_A": 1.728, "coordination": 4.7, "largest_shift_A": 0.76, "mean_PBEsol_born_charge_along_a_b_c_e": [4.81, 4.7, 5.42]}, "La": {"mean_bond_A": 2.419, "shortest_bond_A": 2.311, "coordination": 6.2, "largest_shift_A": 0.74, "mean_PBEsol_born_charge_along_a_b_c_e": [4.37, 4.23, 4.73]}, "O": {"largest_shift_A": 0.84, "mean_PBEsol_born_charge_along_a_b_c_e": [-2.51, -2.44, -2.8]}}, "framework's_bonds": {"ideal": 45, "lost": 3, "new": 4}, "cations_on_the_sites_beside_each_anion_vacancy": ["La Ti Ti"], "valence_edge": {"over_the_mean_potential_at_the_oxygen_cores_eV": 122.28, "elements'_shares": {"O": 0.96}}, "conduction_edge": {"over_the_mean_potential_at_the_oxygen_cores_eV": 125.43, "elements'_shares": {"Ti": 0.89, "O": 0.1}}}, "changes": {"from": "rutile TiO₂ with 2 La for Ti and 1 O vacancy in 8 formula units, in the lowest arrangement found, as a (001) film at 0% biaxial strain", "1000 over the static permittivity normal to the film": {"r²SCAN+rVV10": -1.3, "PBEsol": 6.6, "LDA": 1.2, "methods_agree_on_the_sign": "no"}, "1000 over the mean static permittivity": {"r²SCAN+rVV10": 2.6, "PBEsol": 6.0, "LDA": 3.1, "methods_agree_on_the_sign": "yes"}, "the permittivity between fields of ±1 MV/cm normal to the film": {"r²SCAN+rVV10": 0.8, "PBEsol": -6.0, "LDA": -0.8, "methods_agree_on_the_sign": "no"}, "the gap, in eV": {"r²SCAN+rVV10": 0.08, "PBEsol": 0.05, "LDA": 0.06, "HSE06": 0.1, "dielectric-dependent hybrid": 0.08, "methods_agree_on_the_sign": "yes"}}, "r²SCAN+rVV10_structure": {"cell_A": [[5.444, 5.382, 0.369], [4.423, -4.363, -0.017], [-5.144, -0.768, -6.524]], "fractional_positions": {"Ti": "0.4310 0.8937 0.7874; 0.1195 0.6271 0.2557; 0.8093 0.3413 0.6918; 0.1667 0.2640 0.5240; 0.6390 0.1127 0.2235; 0.5814 0.4872 0.9792", "La": "0.0807 0.9897 0.0394; 0.6364 0.7473 0.4477", "O": "0.3727 0.1835 0.7512; 0.3660 0.5712 0.7556; 0.3886 0.7546 0.5256; 0.1108 0.3564 0.3133; 0.0888 0.9418 0.3254; 0.2327 0.6090 0.1209; 0.9034 0.0979 0.7560; 0.8593 0.6476 0.7297; 0.5571 0.1763 0.4261; 0.9272 0.2673 0.5136; 0.6475 0.4038 0.1986; 0.3581 0.0004 0.9902; 0.7009 0.9992 0.9893; 0.6595 0.7993 0.1914; 0.8086 0.4788 0.9643"}}, "notes_on_the_results": {"doubts": ["The rutile cell is partly rebuilt, since its framework has 4 bonds that the ideal phase lacks."]}, "run_times": ["a search with the learned potential PET-MAD, 2 runs (23 atoms): 92 to 201 s each on 16 vCPUs (AMD EPYC, Intel Xeon).", "a search with the learned potential PET-MAD (23 atoms): 146 s on 32 vCPUs (Intel Xeon).", "PBEsol relaxation in VASP, 7 runs (23 atoms): 242 to 455 s each on 16 vCPUs (AMD EPYC, Intel Xeon).", "PBEsol forces on displaced atoms in VASP, 20 runs (23 atoms): 842 to 1,930 s each on 16 vCPUs (AMD EPYC, Intel Xeon).", "r²SCAN+rVV10 relaxation in VASP, 5 runs (23 atoms): 910 to 1,626 s each on 16 vCPUs (AMD EPYC, Intel Xeon).", "PBEsol permittivity and Born charges by perturbation theory in VASP, 3 runs (23 atoms): 1,489 to 1,692 s each on 16 vCPUs (AMD EPYC, Intel Xeon).", "r²SCAN+rVV10 forces on displaced atoms in VASP, 26 runs (23 atoms): 549 to 1,871 s each on 16 vCPUs (AMD EPYC, Intel Xeon).", "r²SCAN+rVV10 relaxation under constant forces in VASP, 2 runs (23 atoms): 1,153 to 2,051 s each on 16 vCPUs (AMD EPYC).", "r²SCAN+rVV10 levels on a fine mesh in VASP (23 atoms): 664 s on 16 vCPUs (AMD EPYC).", "PBEsol relaxation under constant forces in VASP, 2 runs (23 atoms): 286 to 316 s each on 16 vCPUs (Intel Xeon).", "PBEsol levels on a fine mesh in VASP, 3 runs (23 atoms): 307 to 478 s each on 16 vCPUs (AMD EPYC).", "LDA relaxation in VASP, 2 runs (23 atoms): 573 to 1,185 s each on 16 vCPUs (AMD EPYC).", "LDA forces on displaced atoms in VASP, 9 runs (23 atoms): 241 to 1,541 s each on 16 vCPUs (AMD EPYC, Intel Xeon).", "LDA permittivity and Born charges by perturbation theory in VASP (23 atoms): 1,724 s on 16 vCPUs (AMD EPYC).", "LDA relaxation under constant forces in VASP, 2 runs (23 atoms): 246 to 304 s each on 16 vCPUs (AMD EPYC, Intel Xeon).", "LDA levels on a fine mesh in VASP (23 atoms): 469 s on 16 vCPUs (AMD EPYC).", "HSE06 single point in VASP, 2 runs (23 atoms): 655 to 757 s each on 32 vCPUs (AMD EPYC).", "dielectric-dependent hybrid single point in VASP (23 atoms): 706 s on 32 vCPUs (AMD EPYC).", "a relaxation with the learned potential PET-MAD (23 atoms): 42 s on 8 vCPUs (Intel Xeon)."]}